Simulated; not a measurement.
{"formula": "Bi3FeMo2O12", "space_group": "C2/c", "property": "the electronic and static permittivities, Born charges and optical vibrations at Γ", "method": {"name": "the dielectric response, starting from the crystal as relaxed in r²SCAN+D4", "program": "our DFT code", "run_in": "r²SCAN+D4, with HSE06's ε∞", "as_run": ["Our DFT code calculated the vibrations at Γ and the Born charges in r²SCAN+D4, from the forces and the Berry phases with atoms moved, for the relaxed crystal, in its magnetic order and averaged over that order's domains. Perturbation theory here doesn't take that functional with spin, so the electronic permittivity is HSE06's, on the same structure. In our tests HSE06's electronic permittivity was 5% below the measured one in MnO, and 7 to 25% below PBEsol+U's in four oxides."], "by_quantity": ["birefringence: HSE06, on the structure from r²SCAN+D4, of the electrons alone, at long wavelengths; in size", "electronic permittivity: HSE06, on the structure from r²SCAN+D4", "refractive index: HSE06, on the structure from r²SCAN+D4, of the electrons alone, at long wavelengths"], "in_general": "Perturbation theory gives the electronic permittivity and, except in most magnets, the Born charges. Where it can't take the ground state's functional, another stands in. Harmonic vibrations give the ions' part. Against measurements, r²SCAN's electronic permittivity was typically 5% off (HSE06's 2%), at worst 31% high or 66% low, and the top frequency 3%. Across 120 crystals, r²SCAN's static permittivity was typically 4% off below 20, and 21% above. Our DFT code gives the electrons' response and force constants. A repeat uses VASP. Our own scripts take slopes where runs give only forces or Berry phases, impose symmetry and sum rules, find the modes, and apply Gonze and Lee's formulas."}, "notes": ["Our DFT code calculated the vibrations at Γ and the Born charges in r²SCAN+D4, from the forces and the Berry phases with atoms moved, for the relaxed crystal, in its magnetic order and averaged over that order's domains. Perturbation theory here doesn't take that functional with spin, so the electronic permittivity is HSE06's, on the same structure. In our tests HSE06's electronic permittivity was 5% below the measured one in MnO, and 7 to 25% below PBEsol+U's in four oxides."], "values": {"electronic_permittivity": "5.15 (in HSE06, on the structure from r²SCAN+D4)", "static_permittivity": 25.6, "refractive_index": "2.269 (in HSE06, on the structure from r²SCAN+D4)", "birefringence": "0.096 (in HSE06, on the structure from r²SCAN+D4)", "lowest_optical_vibration_at_Γ_in_cm⁻¹": "51 (in r²SCAN+D4)", "highest_vibration_at_Γ_without_the_longitudinal_shift_in_cm⁻¹": "899 (in r²SCAN+D4)", "highest_vibration_at_Γ_with_the_longitudinal_shift_in_cm⁻¹": 909}, "structure": {"cell": {"a": 16.884, "b": 11.604, "c": 5.266, "beta": 107.5}, "sites": [["Bi", "4e", 0, 0.1518, 0.25], ["Bi", "8f", 0.1514, 0.387, 0.4064], ["Fe", "4e", 0, 0.6212, 0.25], ["Mo", "8f", 0.1683, 0.1268, 0.923], ["O", "8f", 0.0497, 0.2944, 0.5284], ["O", "8f", 0.0877, 0.4574, 0.0028], ["O", "8f", 0.0914, 0.0454, 0.694], ["O", "8f", 0.1153, 0.2084, 0.1174], ["O", "8f", 0.2174, 0.2119, 0.7396], ["O", "8f", 0.2463, 0.0407, 0.1432]], "relaxed_in": "r²SCAN+D4", "starting_structure": "a calculated one from the Materials Project"}, "notes_on_the_results": {"notes": ["Electronic permittivity ε∞, with the ions held: 4.88 along b, and from 5.26 to 5.31 in the plane of a and c, with a mean of 5.15. Well below the gap and above the vibrations, the mean gives a refractive index of 2.269, and the birefringence is 0.096.", "Born charges in e, as means over directions, with their range over an element's sites: Bi +5.00 to +5.17, Fe +3.42, Mo +5.35, O −2.72 to −2.09.", "Static permittivity, with the ions free and the cell held: 25.5 along b, and from 23.9 to 27.3 in the plane of a and c, with a mean of 25.6. Of the 20.4 that the ions add to the mean, 3.73 comes from the vibration at 79 cm⁻¹ (kinetic energy 37% Bi, 31% Mo and 30% O), 3.63 from that at 82 cm⁻¹ (41% Mo, 37% O and 20% Bi) and 2.79 from that at 115 cm⁻¹ (44% O, 32% Bi and 24% Mo). The lowest vibration that adds 0.1 or more is at 67 cm⁻¹ (73% Bi, 15% Mo and 10% O), and adds 0.24. The polar vibrations' mean frequency, weighted by what each adds and taken over inverse squares, is 107 cm⁻¹.", "Optical vibrations at Γ, without the longitudinal shift, run from 51 to 899 cm⁻¹, and number 105. The lowest one's kinetic energy is 89% Bi, and the highest one's 97% O. With the field that a long polar wave brings, the highest frequency in any direction is 909 cm⁻¹, and that vibration's kinetic energy is 91% O.", "For comparison, the crystal was relaxed again and calculated wholly in PBEsol, with a U of 3.5 eV on Fe and 4.38 eV on Mo, without dispersion forces. Its volume there is 0.4% smaller. That gives a mean electronic permittivity of 6.23 and a static one of 26.6, with the lowest vibration at 50 cm⁻¹."]}, "run_times": {"this_calculation": ["Our DFT code, r²SCAN+D4 finite-difference Γ-point phonons with their ground state (72 atoms, 3×3×3 k-mesh, spin-polarised): 7.2 h on 16 vCPUs (AMD EPYC).", "Our DFT code, r²SCAN+D4 single point with Berry-phase polarisation, 109 runs (72 atoms, 3×3×3 k-mesh, spin-polarised): 12 to 53 min each on 16 vCPUs, summing to 37 h.", "Our DFT code, HSE06 single point (72 atoms, 8 k-points, spin-polarised): 5.7 min on 16 vCPUs (AMD EPYC).", "Our DFT code, HSE06 DFPT permittivity and Born charges with their ground state (72 atoms, 8 k-points, spin-polarised): 5.4 h on 32 vCPUs (AMD EPYC).", "Our DFT code, PBEsol+U single point, 2 runs (72 atoms, spin-polarised): 26 s (18 k-points) and 66 s (48 k-points) on 16 vCPUs (AMD EPYC).", "Our DFT code, PBEsol+U relaxation (72 atoms, 18 k-points, spin-polarised, 6 steps): 84 s on 16 vCPUs (Intel Xeon).", "Our DFT code, PBEsol+U single point with band energies, 3 runs (72 atoms, 48 k-points, spin-polarised): from 94 s (bands at 23 k-points) to 3.6 min (bands at 37 k-points) on 16 vCPUs, summing to 7.1 min.", "Our DFT code, PBEsol+U DFPT Γ-point phonons, permittivity and Born charges with their ground state (72 atoms, 3×3×3 k-mesh, 4×4×4 k-mesh for the field's response in a reduced basis, spin-polarised): 9.7 h on 32 vCPUs (AMD EPYC).", "Together these used 1190 vCPU-hours."]}}